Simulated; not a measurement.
{"formula": "Rh2AuAl", "space_group": "P4/mmm", "property": "optical response and colour of a metal", "method": {"name": "r²SCAN", "program": "dft", "known_error": "In our tests on 21 metals, its reflectance near 633 nm missed the measured one by 4 percentage points in the median, but by 19 to 28 in copper, TiN and AuAl₂, and in an earlier test by 38 in VN."}, "notes": ["The spectrum is that of independent particles, without local fields or spin–orbit coupling. The free electrons' damping isn't calculated, but taken as 0.1 eV. The transitions between bands are smeared by 0.1 eV, and their lifetimes, which would smooth peaks and dips, are left out.", "A reflectance is a flat surface's at normal incidence, and the colour is that of its mirror reflection in daylight. They and ε are means over polarisations. The film is free-standing and has that mean ε, and the sunlight is AM1.5G. The sphere is far smaller than the wavelength, and a value for a range is a mean over photon energy.", "r²SCAN puts the filled d bands of Au too high, so any transitions from them begin too low, in a true metal by some tenths of an eV.", "The lowest plasmon is taken as the first energy at which ε₁ rises through zero with an ε₂ under 2, or under 5 if that zero is sharp. The strongest peak of energy loss can lie far higher. Over 8 eV ε₁ often grazes zero, so the plasmon can be many eV wide, and another zero could have counted. Its energy hasn't been tested against measurement."], "values": {"unscreened_plasma_energy_of_free_electrons_eV": 5.87, "least_unscreened_plasma_energy_over_polarisations_eV": 4.23, "polarisation_of_plasmon_and_onset": "across c", "lowest_plasmon_eV": 21.64, "interband_onset_eV": null, "reflectance_percent": {"450 nm": 58, "550 nm": 56, "633 nm": 57, "650 nm": 57}, "permittivity_at_633_nm": {"ε1": -3.0, "ε2": 19}, "interband_ε2": {"0.5 eV": 50, "0.75 eV": 33, "1 eV": 24, "1.25 eV": 21, "1.5 eV": 21, "2 eV": 18, "3 eV": 12, "5 eV": 5.1}, "plasmonic_quality_−ε1/ε2_at_633_nm": 0.16, "colour_CIELAB": {"L*": 80, "a*": 0, "b*": -2, "C*": 2}, "sunlight_absorbed_by_an_opaque_piece_percent": 36, "daylight_through_a_10_nm_film_percent": 23, "width_of_hyperbolic_range_eV": 0.0, "absorption_of_a_small_sphere_in_water_um2_per_um3": {"400 to 700 nm": 16, "700 to 1350 nm": 5.6}, "mean_interband_ε2_from_800_to_2500_nm": 28}, "structure": {"cell": {"a": 2.916, "c": 6.828}, "sites": [["Rh", "2g", 0, 0, 0.2863], ["Au", "1c", 0.5, 0.5, 0], ["Al", "1d", 0.5, 0.5, 0.5]], "relaxed_in": "r²SCAN", "starting_structure": "a calculated one from the Alexandria database"}, "ground_state": {"method": "r²SCAN", "program": "dft", "energy_above_hull_meV_per_atom": 89, "magnetic_order": "none"}, "notes_on_the_results": {"notes": ["The free electrons' plasma energy is 5.87 eV (6.5 across c and 4.2 along c). The plasmon is given for light polarised across c, where the crystal conducts best. That polarisation's ε₁ first rises through zero at 5.13 eV, but with an ε₂ of 4.3 that is too damped to count as a plasmon. With such a loss a zero counts only if its width is under a fifth of its energy, and this one's width is 2.30 eV. The lowest zero that is sharp, or has little loss, is the plasmon at 21.64 eV.", "For light polarised across c, the ε₂ of the transitions between bands is already over 1 at 0.3 eV, the lowest energy that is looked at, so no onset is given. A clear window, in which it stays under 1 just above the plasmon, is looked for only where the plasmon lies under 5 eV.", "At 633 nm, depending on the polarisation, it reflects 56% across c and 59% along c, a contrast of 3 points.", "Between 0.5 and 5 eV, a small sphere of it in water absorbs with its most prominent peak at 4.84 eV, where its cross-section for each volume is 76 μm² per μm³ and ε is −1.0 + 4.7i for the polarisation that absorbs most. The sphere's plasmon needs ε₁ near −3.5 and a small ε₂.", "From 4.01 eV to 5.13 eV, ε₁ is negative for one polarisation and positive for another. But to count as hyperbolic it has to be larger in size than ε₂ in both, and no such range is 0.05 eV wide. Within that stretch it comes nearest at 4.28 eV, where ε is −1.8 + 5.6i across c and 1.4 + 6.8i along c."]}, "run_times": {"this_property": ["r²SCAN single point with independent-particle optics (4 atoms, 968 k-points, 484-point k-mesh for the optics, 59 bands, k·p interpolation between the k-points): 59 s on 4 vCPUs (Intel Xeon)."]}}